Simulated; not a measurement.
{"property": "core-level binding energies and their shifts (XPS)", "surface": "bare Cu(100)", "species": "NH3 (ammonia), adsorbed whole. Its N is bonded to 1 Cu of the surface.", "structure_from": "r²SCAN+rVV10 in our DFT code relaxed it, after a search with a learned potential. It's the lowest structure found in which the adsorbate stays whole, and its reactions, which may lead lower, weren't searched for. In that functional it lies at -0.89 eV from the clean slab and the free adsorbate.", "series": ["Core levels after adsorption of the hydrides of C, N, O and F on bare Cu(100), changing the element", "Core levels after adsorption of the hydrides of group 15 on bare Cu(100), changing the element", "Core levels after adsorption of NHx on bare Cu(100), changing the number of H", "Core levels after adsorption of NH3 on bare Cu, changing the face"], "slab": "The slab was cut from the bulk crystal, with 4 atomic layers. The lowest 2 are held at the bulk's places. Here its cell has 64 Cu, N and 3 H in all, on 1.01 nm², which makes 0.99 of the added species per nm².", "definition": "A binding energy is the energy that takes one electron out of that atom's core shell, with the other electrons relaxed and the nuclei held, as in the main line of an X-ray photoelectron spectrum (XPS). It counts from the Fermi level. For a shift from a gas, the clean face's work function is added. A shift is this line less the other, so that a positive one is a higher binding energy. Its initial-state part is the change in the depth of the shell's Kohn–Sham level without a hole, and its final-state part is the rest, which is negative where the hole is better screened. Satellites, multiplets and vibrations are left out.", "method": "Plane-wave PAW DFT in VASP 6.6.1, in r²SCAN, RPBE and PBEsol, all on that one structure, with a cutoff of 450 eV, real-space projectors, Gaussian smearing of 0.15 eV, a shifted 4×4 mesh, and the Coulomb kernel cut off across the vacuum. The PAW files are Cu, N_GW and H. Each energy is the difference of two self-consistent total energies, with and without the hole (ΔSCF). The hole is spherical and has no spin, and the rest of the core is frozen. The runs have no spin. The electron goes to the Fermi level. Our own classical correction, for a charge and its mirror image with the calculated dipole, takes out the repulsion of the hole's periodic images. Charges are Bader's, from critic2, and count the hole's own. They're only a rough guide to a shift, since a hole makes its atom's basin swell, and the border between two atoms of one element moves easily. So a species' gain of Bader electrons overstates what the hole draws from the slab, most of all where its atom is bonded to the surface. A bond here is a distance within about 0.4 Å of the sum of two covalent radii.", "scale": "The calculation gives only differences, so each functional is made to match one measured line of each element, which no shift depends on: N 1s at 405.52 eV in NH3 gas (as given by Jana and Herbert, 2023); Cu 2p3/2 at 932.7 eV from the Fermi level in copper (as given by the X-Ray Data Booklet).", "known_errors": "Our lab check was on faces of metals, clean and with atoms or small molecules. r²SCAN missed 19 measured shifts of the substrate's own top atoms by 0.07 eV on average, or 20% of their mean size (RPBE by 0.06 eV and PBEsol by 0.06 eV), and by 0.1 at most, and had the right sign in 15 of the 15 of 0.2 eV or more. It missed 34 binding energies by 0.20 eV on average, or 0.05% (RPBE by 0.26 eV and PBEsol by 0.27 eV), and by 0.7 at most. In a change of those from one species or surface to another it missed by 0.29 eV, or 23% of the changes' mean size. That met our own marks. On the molecules by which we chose the PAW files, r²SCAN's shifts differed on average from those of all-electron PySCF, whose whole core relaxes, by 0.04 eV for N (1%; 8 molecules; 0.02 eV in the final-state part alone) and 0.09 eV for Cu (16%; 3 molecules; 0.10 eV in the final-state part alone). In tests on Al, Cu or Ru, a line moved by 0.02 eV on average and 0.07 at most with the holes twice as far apart, at the same coverage (6 holes, in PBEsol); by 0.01 eV on average and 0.02 at most with a finer k-mesh (6 holes, in PBEsol); by 0.04 eV on average and 0.14 at most with a cutoff of 600 eV and exact projectors (6 holes, in r²SCAN). At the top of a tall species the holes' distance moved one by 0.11 eV. No thicker slab of a metal was tested. No shift of a surface species from a free molecule was checked against measurements, and such a one also has the error of the face's vacuum level. The lines are for this coverage, and include the field of the species in the other cells. In three PBEsol tests outside metals, a quarter of the coverage moved a line by 0.14 to 0.37 eV, or 14 to 27% of the species' change to the vacuum level. A line also depends on its structure: bonds 0.02 Å shorter moved one molecule's Hf 4f by 0.22 eV.", "substrate": {"about": "Its own lines are of a hole in a supercell of 64 atoms of the bulk crystal, at the slab's calculated lattice. The scales' crystals have lattices of their own, so even a pure metal's line can differ a little from the one that sets its scale.", "binding_energy_eV": {"Cu 2p3/2": {"r²SCAN": 932.8, "RPBE": 932.81, "PBEsol": 932.81}}, "clean_face's_work_function_eV": {"r²SCAN": 4.59, "RPBE": 4.37, "PBEsol": 4.68}, "work_function_with_the_species_in_r²SCAN_eV": 3.73}, "lines": [{"line": "N 1s", "atom": "N1", "which_is": "N in NH3, bonded to 3 H, and to Cu of the surface", "atoms_like_it_with_itself": 1, "bond_lengths_ang": {"H": [1.02, 1.02, 1.02], "surface Cu": [2.07]}, "height_over_the_clean_face's_outermost_heavy_atom_ang": 2.2, "binding_energy_eV": {"r²SCAN": 400.22, "RPBE": 400.15, "PBEsol": 400.11}, "shifts": [{"from": "free NH3's N bonded to 3 H", "eV": {"r²SCAN": -0.72, "RPBE": -0.99, "PBEsol": -0.73}, "initial-state_part_in_r²SCAN_eV": 2.62, "final-state_part_in_r²SCAN_eV": -3.34}], "in_r²SCAN": {"bader_charge_without_and_with_the_hole_e": [-1.26, -1.36], "species'_gain_of_bader_electrons_with_the_hole": 0.52, "correction_for_the_hole's_images_already_included_eV": -0.01}}, {"line": "Cu 2p3/2", "atom": "Cu2", "which_is": "surface Cu bonded to 8 Cu, and to N of the species", "atoms_like_it_with_itself": 1, "bond_lengths_ang": {"Cu": "2.56 to 2.57", "species N": [2.07]}, "height_over_the_clean_face's_outermost_heavy_atom_ang": 0.1, "binding_energy_eV": {"r²SCAN": 932.42, "RPBE": 932.42, "PBEsol": 932.43}, "shifts": [{"from": "the substrate's own line", "eV": {"r²SCAN": -0.39, "RPBE": -0.39, "PBEsol": -0.38}, "initial-state_part_in_r²SCAN_eV": -0.46, "final-state_part_in_r²SCAN_eV": 0.07}], "in_r²SCAN": {"bader_charge_without_and_with_the_hole_e": [0.18, 0.68], "correction_for_the_hole's_images_already_included_eV": 0.0}}], "agreement_of_the_functionals": {"shifts_whose_sign_they_agree_on": 2, "shifts_whose_sign_they_disagree_on": 0, "their_mean_span": "0.14 eV, or 26% of the shifts' mean size"}, "clean_face's_top_atoms'_binding_energies_in_r²SCAN_eV": ["Cu bonded to 8 Cu, 0.0 Å deep: 932.43", "Cu bonded to 12 Cu, 1.7 Å deep: 932.76"], "structure": {"about": "In Å, with z along the outward normal. The atoms with lines are numbered, and the rest of the species and the slab's nearest atoms follow.", "cell_ang": [[10.07, 0.0, 0.0], [0.0, 10.07, 0.0], [0.0, 0.0, 18.0]], "atoms": ["N1 0.00 0.00 0.00", "Cu2 -0.04 -0.02 -2.07", "H -0.93 0.15 0.38", "H 0.35 -0.88 0.37", "H 0.60 0.74 0.34", "Cu -1.28 -1.26 -3.94", "Cu -1.28 1.23 -3.94", "Cu 1.21 -1.26 -3.94", "Cu -0.03 -2.57 -2.24", "Cu -0.03 2.54 -2.23", "Cu 2.52 -0.02 -2.23", "Cu -2.59 -0.02 -2.24", "Cu 1.21 1.23 -3.94", "Cu 2.48 -2.54 -2.23", "Cu -2.55 -2.53 -2.23", "Cu -2.55 2.50 -2.23", "Cu 2.48 2.50 -2.23"]}, "run_times": ["the ground state of a slab in VASP, in PBEsol and then RPBE and then r²SCAN (68 atoms): 1,439 s on 16 vCPUs (AMD EPYC).", "a core hole of a slab in VASP, in PBEsol and then RPBE and then r²SCAN, 2 runs (68 atoms): 1,638 to 1,701 s each on 16 vCPUs (AMD EPYC, Intel Xeon)."]}